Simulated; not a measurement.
{"formula": "Cs2NaZrCl6", "space_group": "Fm-3m", "property": "band gap", "method": {"name": "HSE06, without phonons or spin–orbit coupling", "program": "dft", "known_error": "We have no test on such magnets, and in our tests on 44 magnetic insulators of 3d metals HSE06 missed the measured gap by 0.7 eV on average."}, "notes": ["The least direct gap is taken within one spin.", "HSE06's band edges were sought on its k-mesh, at points where the ground state's bands lie at or near their edges, and where its own levels pointed to a narrower gap. So a place that symmetry doesn't fix is usually taken from those bands, and is only rough.", "Coordinates of k are in the reciprocal axes of the conventional cell.", "The remaining notes are on the crystal's structure and ground state.", "r²SCAN+rVV10 can choose the wrong magnetic order, or give one to a crystal that really has none."], "caution": "The crystal's structure or ground state is in some doubt; see the notes after the results.", "structure": {"cell": {"a": 10.497}, "sites": [["Cs", "8c", 0.25, 0.25, 0.25], ["Na", "4a", 0, 0, 0], ["Zr", "4b", 0.5, 0.5, 0.5], ["Cl", "24e", 0.2577, 0, 0]], "relaxed_in": "r²SCAN+rVV10", "starting_structure": "a calculated one from the Alexandria database"}, "values": {"band_gap_eV": 1.46, "gap_type": "indirect", "valence_top_at": "near k = (0.94, 0.49, 0.05)", "conduction_bottom_at": "Γ", "least_direct_gap_eV": 1.66, "least_direct_gap_at": "near k = (0.63, 0.24, 0.24)", "sizes_of_the_largest_moments_within_atomic_spheres_μB": {"Zr": 0.56}}, "ground_state": {"method": "r²SCAN+rVV10", "program": "dft", "energy_above_hull_meV_per_atom": 16, "band_gap_eV": 0.42, "magnetic_order": "ferromagnetic", "kind_of_order_is_decided_in_this_method": false}, "notes_on_the_results": {"notes": ["Both edges belong to the majority spin.", "The remaining notes are on the crystal's structure and ground state.", "The magnetic order is undecided, since the lowest states are too close to rank with confidence.", "A distortion to a lower symmetry strains the crystal by up to 1.7% and shifts atoms by up to 0.04 Å, which is averaged out in the structure that is given."]}, "run_times": {"this_property": ["HSE06 single point with band energies (10 atoms, 3×3×3 k-mesh, bands at 5 k-points, spin-polarised): 38 s on 16 vCPUs (Intel Xeon)."]}}